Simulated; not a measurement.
{"formula": "Cr5S6", "space_group": "P-31c", "property": "magnetocrystalline anisotropy and orbital moments", "method": {"name": "r²SCAN with spin–orbit coupling, in the projected form, by second variation, summed by tetrahedra, without the spins' canting", "program": "dft", "known_error": "On 20 ferromagnetic metals in our tests, given their measured structures and orders, it had the measured easy direction for 16 and the anisotropy constant within a factor of two for 10, but another order can reverse its sign. r²SCAN has no unique form for spins that can tilt. On 60 random magnets with small cells, in the DFT code but with smearing, older PAW data and coarser k-meshes, the spin–orbit part in its multicollinear form, which we trust less, differed from the projected form's by a median of 21%, and had the other sign for 6."}, "notes": ["The anisotropy is for 0 K, and includes the dipolar energy. We haven't tested the orbital moments against measurements.", "The remaining notes are on the crystal's structure and ground state.", "Without a U, r²SCAN can turn an insulating sulfide or selenide with moments into a metal, as r²SCAN did GaV₄S₈ in our tests, though most such metals had no gap in HSE06 either.", "r²SCAN can give a metal moments that are too large, or that the real one lacks, and can choose the wrong order.", "r²SCAN's large moments on Cr made several metals' volumes over 5% too large in our tests."], "caution": "The crystal's structure or ground state is in some doubt; see the notes after the results.", "structure": {"cell": {"a": 6.026, "c": 11.624}, "sites": [["Cr", "2a", 0, 0, 0.25], ["Cr", "2b", 0, 0, 0], ["Cr", "2c", "1/3", "2/3", 0.25], ["Cr", "4f", "1/3", "2/3", -0.0075], ["S", "12i", 0.0093, 0.3382, 0.1195]], "relaxed_in": "r²SCAN", "starting_structure": "a measured one from the Crystallography Open Database"}, "values": {"anisotropy_constant_MJ_per_m3": -0.26, "anisotropy_energy_meV_per_magnetic_atom": -0.059, "easy_plane_at_right_angles_to": "c", "direction_is_clear_of_the_k_point_error": true, "field_that_turns_it_out_of_the_plane_T": 3.0, "spin_magnetisation_T": 0.22, "orbital_moments_μB": {"spins along c": {"Cr1": -0.015, "Cr2": -0.016, "Cr3": -0.017, "Cr4": -0.015}, "spins along [1 −1 0]": {"Cr1": -0.014, "Cr2": -0.015, "Cr3": -0.015, "Cr4": -0.016}}}, "measured": ["Measured: saturation moment per atom 0.05 μB (ordered NiAs type, maximum value, in ferrimagnetic state above 158 K)."], "ground_state": {"method": "r²SCAN", "program": "dft", "energy_above_hull_meV_per_atom": 0, "magnetic_order": "ferrimagnetic"}, "notes_on_the_results": {"notes": ["In the calculated order, spins are opposed in all of the Cr1–Cr2 pairs at 2.91 Å and in all of the Cr3–Cr4 pairs at 2.99 Å. An element's sites are numbered as they come in the structure. The real crystal's pattern can be another.", "Spin–orbit coupling is added to the collinear state by second variation. In r²SCAN the spin moments within atomic spheres are Cr1 3.41, Cr2 −2.90, Cr3 −3.23, Cr4 2.91 μB.", "The spins lie in the plane at right angles to c. Along c they cost 0.059 meV per magnetic atom more, so K = −0.257 MJ/m³, to within about 0.004 from the k-points and how they are summed.", "In meV per magnetic atom, the energy along [1 −1 0] less that along c is made of −0.0304 from spin–orbit coupling in second variation with smearing, −0.0016 from removing the smearing and −0.0265 from the dipolar fields between the atoms (without a sample's shape). Half the change in each element's spin–orbit energy is Cr −0.0225, S −0.0082. That splits what two elements cause together equally between them, and would add up to the first part if second order were exact.", "Orbital moments are means over a site's atoms, projected on orthogonalised (Löwdin) atomic orbitals, in second variation, and positive where parallel to the atom's spin.", "As a magnet it has no easy axis, and so no magnetic hardness.", "The dipolar part is summed over the spin density of the run without spin–orbit coupling. It leaves out each atom's field on itself, taking an atom to be all the points that lie nearest to it. With touching spheres as the atoms, it would be −0.0283 meV per magnetic atom, in place of −0.0265.", "In its projected form, r²SCAN sees the spin density only along the direction that is being tested, so a tilt of the spins away from that direction has no exchange field. Symmetry lets the spins cant when they lie along some of these directions. The projected form leaves out the energy of that canting, which can exceed the whole anisotropy, and reverse its sign.", "The finest k-mesh has 1,152 points. The directions' energies are summed on it by tetrahedra, which have no smearing but converge more slowly with the k-mesh. The density, the spin and orbital moments and the elements' shares have a Gaussian smearing of 0.1 eV. The PAW data and the cutoff, of 528 eV, are the defaults of the DFT code.", "The remaining notes are on the crystal's structure and ground state.", "The Cr ions lie on a symmetry axis and, by a rough count from the net moment, may have their d level partly filled, and no run started from a Jahn–Teller distortion that alternates from ion to ion. So r²SCAN could have missed a gap that needs such a distortion, or an order of the orbitals or charges."]}, "run_times": {"this_property": ["r²SCAN single point (22 atoms, 144 k-points, spin-polarised): 38 s on 8 vCPUs (Intel Xeon).", "NumPy and SciPy, dipolar sum over the spin density: 20 s on 8 vCPUs (Intel Xeon).", "r²SCAN single point with force-theorem magnetic anisotropy, continued from the converged state (22 atoms, 144 k-points, 1,152-point k-mesh for the non-self-consistent bands, spin-polarised): 6.0 min on 8 vCPUs (Intel Xeon).", "Together these used 56 vCPU-minutes."]}}